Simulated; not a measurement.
{"formula": "Ir2Si", "space_group": "Fm-3m", "property": "band gap", "method": {"name": "HSE06, without phonons or spin–orbit coupling", "program": "dft", "known_error": "In our tests HSE06 closed several narrow gaps, of up to 0.3 eV, and an optical one of 0.75 eV. A zero can also be false where the real crystal has a lower symmetry."}, "values": {"band_gap_eV": 0.0, "band_gap_with_spin_orbit_eV": null}, "structure": {"cell": {"a": 5.61}, "sites": [["Ir", "8c", 0.25, 0.25, 0.25], ["Si", "4a", 0, 0, 0]], "relaxed_in": "r²SCAN", "starting_structure": "a calculated one from the Alexandria database"}, "ground_state": {"method": "r²SCAN", "program": "dft", "energy_above_hull_meV_per_atom": 31, "band_gap_eV": 0.0, "band_gap_with_spin_orbit_eV": 0.0, "magnetic_order": "none"}, "notes_on_the_results": {"notes": ["HSE06 with spin–orbit coupling wasn't run, since so plain a metal would have no gap with it either."]}, "run_times": {"this_property": ["HSE06 single point with band energies (3 atoms, 7×7×7 k-mesh, bands at 7 k-points): 31 s on 16 vCPUs (AMD EPYC)."]}}